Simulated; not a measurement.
{"formula": "Hf2TiAl", "space_group": "Pmma", "property": "orbital make-up of the electronic states", "method": {"name": "r²SCAN, with Löwdin's projections of the states", "program": "our DFT code", "known_error": "In our tests on 61 crystals, our DFT code and VASP agreed within 0.05 eV on a centre and 1 point on a share nine times in ten, but another choice of orbitals often changes a share by 10 to 60% of itself, and typically moves a centre by 0.1 eV, or by 0.3 for an early metal's d and 0.7 for a metal's p."}, "notes": ["Our DFT code projects the states on free atoms' orbitals, made orthogonal by Löwdin's method, and our own script averages over energy, so counts and shares are approximate.", "A shell's centre is the mean energy of the middle 80% of its filled states, over all its element's atoms, and its marks are the means around their 10% and 90% points. Its count includes its share of the bonds, so a formally empty shell has one too.", "Energies are from the Fermi level, and states are counted down to −17 eV. A shell may have gaps between its marks, so its centre is a mean and needn't be a level. Weight in a distant band can pull a mark far out, and the centre too.", "Densities of states are of both spins, and are converged to about 5%, except beside narrow peaks and in dips. Those at the Fermi level are averaged over about 0.1 eV, so beside a steep edge they take in its tail.", "The rest of the states lies in shells that aren't named, such as most elements' outer s, or in no orbital, as between the atoms. Most metals' empty p shells aren't projected on, so their neighbours' counts and shares take in part of that weight.", "These states are calculated without spin–orbit coupling, which would split Hf 5d."], "values": {"filled_shells": {"Hf 5d": {"electrons_per_atom": 3.1, "centre_eV": -1.71, "lower_mark_eV": -3.9, "upper_mark_eV": -0.4}, "Ti 3d": {"electrons_per_atom": 2.9, "centre_eV": -1.28, "lower_mark_eV": -2.7, "upper_mark_eV": -0.3}, "Al 3p": {"electrons_per_atom": 2.3, "centre_eV": -3.06, "lower_mark_eV": -6.6, "upper_mark_eV": -0.8}}, "states_at_the_fermi_level_per_eV_per_atom": 0.55, "mean_states_per_eV_per_atom_in_ranges_from_the_fermi_level": {"−1.5 to 0 eV": 0.96, "−0.3 to 0 eV": 0.67, "0 to 0.3 eV": 0.5, "0 to 1.5 eV": 1.05}, "shares_at_the_fermi_level_percent": {"Hf 5d": 48, "Ti 3d": 36, "Al 3p": 7, "the rest": 10}, "states_at_the_fermi_level_per_eV_per_atom_of_its_element": {"Hf 5d": 0.53, "Ti 3d": 0.78, "Al 3p": 0.15}}, "structure": {"cell": {"a": 4.476, "b": 3.11, "c": 11.126}, "sites": [["Hf", "2e", 0.25, 0, 0.166], ["Hf", "2f", 0.25, 0.5, 0.6724], ["Ti", "2e", 0.25, 0, 0.4274], ["Al", "2f", 0.25, 0.5, 0.9357]], "relaxed_in": "r²SCAN", "starting_structure": "a calculated one from the Alexandria database"}, "ground_state": {"method": "r²SCAN", "program": "our DFT code", "energy_above_hull_meV_per_atom": 76, "magnetic_order": "none"}, "notes_on_the_results": {"notes": ["Within 1.5 eV of the Fermi level the density of states, per eV and atom and averaged over about 0.1 eV, is highest (1.55) at +0.95 eV. Within 1.5 eV of the Fermi level it is lowest (0.49) at +0.15 eV."]}, "run_times": {"this_property": ["Our DFT code, r²SCAN single point with density of states (8 atoms, 352 k-points, 1,890-point k-mesh for the density of states): 51 s on 16 vCPUs (Intel Xeon)."]}}